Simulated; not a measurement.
{"formula": "CaIn2F8", "space_group": "C2/m", "property": "point defect", "of": {"defect": "Ca vacancy"}, "method": {"name": "r²SCAN supercell at one k-point, searched from several starting structures in PBEsol, corrected for its size, and set against HSE06's band edges", "program": "VASP 6.6.1, with our DFT code for the band edges and the permittivity, and pydefect 0.10.1 for the correction"}, "notes": ["Charges from +2 to −2 were calculated, in a supercell of 88 atoms whose images lie 11.5 Å apart. There, at one mean-value k-point, away from Γ, VASP relaxed 34 defect structures with PBEsol, and then, with r²SCAN, the best at each charge that the defect held. A relaxation stops, often at its first step in the second functional, once it is predicted to gain under 4 meV more in the first or 8 meV in the second, and that gain is counted. One that runs out of steps may have up to 50 meV left. The size correction (after Kumagai and Oba) uses a static permittivity of 5.0 to 10.6 by axis.", "Each charge's spin was chosen at a k-point that splits degenerate levels, and in PBEsol unless another came close there, so a higher one may be the true one. Only the nearest neighbours are listed, so longer bonds may be left out.", "The remaining notes are on the crystal's structure and ground state.", "The gap of a halide in r²SCAN is typically 25 to 35% too narrow, by our tests."], "caution": "Some of these results are doubtful; see the notes after them.", "values": {"stable_charges": null, "transition_levels": null, "formation_energy_with_fermi_level_at_valence_band_top_eV": null, "formation_energy_with_fermi_level_in_mid_gap_eV": null}, "structure": {"cell": {"a": 8.886, "b": 6.689, "c": 5.512, "beta": 103.21}, "sites": [["Ca", "2a", 0, 0, 0], ["In", "4i", 0.3192, 0, 0.5561], ["F", "4i", 0.1883, 0, 0.811], ["F", "4i", 0.438, 0, 0.2683], ["F", "8j", 0.1433, 0.1921, 0.3206]], "relaxed_in": "r²SCAN", "starting_structure": "a calculated one from the Alexandria database"}, "ground_state": {"method": "r²SCAN", "program": "our DFT code", "energy_above_hull_meV_per_atom": 33, "magnetic_order": "none"}, "notes_on_the_results": {"notes": ["The band edges are HSE06's, by our DFT code, 6.9 eV apart. Aligned by the mean electrostatic potential, HSE06's valence-band top lies 1.09 eV below r²SCAN's, and its conduction-band bottom 0.37 eV above r²SCAN's, whose gap is 5.45 eV with the supercell's settings. Unless it is said below, a deep level stays put while those edges move, so its depth changes by that edge's shift.", "The defect's levels aren't settled, since at a charge of +2 and −1 a run didn't finish or didn't settle.", "The study goes on without counting those runs of the defect, so none of the numbers below is settled. As the Fermi level rises through the gap, the defect's charge goes from +2 to 0, then −1, then −2. (+2/0) isn't settled: at a charge of +1, a further electron may well be held like the one before it, but this method can't show by how much. Whatever that state's energy, the charges +2 and 0 cross 0.67 eV above the valence-band top and 6.23 eV below the conduction-band bottom. The charge of 0 may not be stable at all, since the state at a charge of +1 may lie lower. (0/−1) isn't settled: it comes out 1.27 eV above the valence-band top and 5.63 eV below the conduction-band bottom, but would move towards the trapped hole's level by as much as that one is too deep. The crossing (0/−2) doesn't depend on that, and lies 2.66 eV above the valence-band top. (−1/−2) lies 4.06 eV above the valence-band top and 2.84 eV below the conduction-band bottom: its hole traps itself on a single F (one with 1 In neighbour). That comes from the closed shell's own orbital, counted from the band edge, which avoids the self-interaction that spreads such a carrier. This level moves with that edge, so HSE06's shift is no part of its depth.", "At a charge of −2, its 6 nearest F (at first 2.16 to 2.32 Å away) move about 0.05 Å outwards. At a charge of 0, one F atom nearby moves 3.4 Å, into the empty site, and then has 2 F at 1.62 to 1.79 Å. At a charge of +2, with four unpaired electrons and 89% of the atoms' spin on seven F, one F atom nearby moves 1.0 Å, and then has 2 F at 2.03 to 2.37 Å, while one other F atom moves 1.0 Å. At a charge of −1 the defect has the trapped hole. 96% of its orbital is on one F. The F's bond to In, of 1.96 Å, lengthens by 0.31 Å.", "Formation energy, not settled: 1.72 eV with the Fermi level in mid-gap (2.56 eV at the valence-band top and −4.57 eV at the conduction-band bottom), under the conditions of growth that favour the defect most, with a chemical potential, counted from the element at 0 K, of −10.55 eV for Ca, in equilibrium with F₂ gas at 1000 K and 1 bar and solid CaF₂ from the Materials Project. Under the conditions that favour it least, it costs 5.26 eV more. Where the energy is below zero, the defect would form until it had moved the Fermi level. These energies put the crystal 33 meV per atom above its competing phases of other formulas, so it is taken as level with them, which narrows the chemical potentials' range or fixes them.", "At a charge of −1 the defect can capture an electron from the conduction-band bottom, which frees 2.84 eV. Its luminescence isn't settled, since its levels aren't, so these numbers are only for information. The atoms then move, by 4.5 amu^½ Å in mass-weighted distance, and give 1.85 eV to phonons, so the emission peaks at 0.99 eV. Of that relaxation, 0.58 eV is the correction for the cell's size, mostly for the ions' polarisation beyond it. The motion and its forces are only those within the cell. By the forces that set off that motion, the phonons' mean energy is 39 meV, and so the Huang–Rhys factor is 47. That makes the band 0.64 eV wide at half its height in the cold, and 0.79 eV at 300 K. The two states' parabolas cross 0.13 eV up, which is the classical barrier to capture without light. Any error in HSE06's gap passes into these energies.", "At a charge of +2, 0 and −1 at least one starting structure didn't settle, or rearranged the whole cell, and is left out. At a charge of 0 or above, the vacancy's holes can bond the anions around it in many ways. So further starting structures brought those anions together, or moved one towards the empty site. The most promising new structures, if any, were also relaxed in r²SCAN, and count where it finds them clearly lower. A still lower one isn't ruled out.", "These further numbers aren't settled. A state at a charge of +1 isn't counted, since this method can't put a further, loosely held hole on the same footing as the trapped first one. If it is counted, then by r²SCAN's own states, at +2, +1, 0 and −2, without the trapped one, the metastable (+2/+1) lies 1.33 eV above the valence-band top. A carrier in a wide orbital is counted from its band edge there, and moves with it from r²SCAN to HSE06. The energy of so spread a hole depends on the cell. At its one k-point, the perfect crystal's highest filled level lies 0.03 eV below the valence-band top."], "on_the_method": {"known_error": "This sort of defect wasn't checked systematically, but donors' levels deeper than 0.1 eV were 0.4 eV from measured ones on average, and anion vacancies' 0.6 eV; formation energies were 0.5 eV off for Schottky and Frenkel pairs, nearly all in halides, and a like calculation of neutral oxygen vacancies was 0.8 eV off."}}, "run_times": {"this_property": ["Our DFT code, r²SCAN single point (11 atoms, 60 k-points): 13 s on 4 vCPUs (Intel Xeon).", "Our DFT code, HSE06 single point (11 atoms, 36 k-points): 15 s on 16 vCPUs (AMD EPYC).", "Our DFT code, r²SCAN single point with band energies (11 atoms, 147 k-points, bands at 4 k-points): 11 s on 4 vCPUs (Intel Xeon).", "Our DFT code, r²SCAN DFPT Γ-point phonons, permittivity and Born charges with their ground state (11 atoms, 60 k-points, further k-points of its own for the field's response): 20 s on 16 vCPUs (AMD EPYC).", "pydefect, finite-size charge corrections, 33 runs: 1 to 4 s each on 4 vCPUs, summing to 80 s.", "Its runs, timed or not, include those on the perfect crystal, and any on an element, but not those behind its hull of competing phases."]}}